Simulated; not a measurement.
{"formula": "CsCaCl3", "space_group": "Pm-3m", "property": "an insulator's quasiparticle gap, as photoemission measures it", "method": {"name": "G₀W₀, starting from the crystal as relaxed in r²SCAN+rVV10", "program": "dft", "settings": {"start": "PBE"}, "as_run": ["G₀W₀ from PBE, by the DFT code, on the structure that r²SCAN+rVV10 relaxed in the DFT code, with the screening's full dependence on frequency and without spin–orbit coupling or phonons."], "by_quantity": ["band gap, least direct gap: G₀W₀ from PBE"], "in_general": "One step of many-body perturbation theory corrects a starting functional's band edges for screened exchange and correlation. Excitons, phonons and spin–orbit coupling, which usually lower absorption edges, are left out. Started from r²SCAN it averaged 0.1 eV above 24 simple solids' measured gaps, and started from HSE06 0.3, scattering by 0.2. From r²SCAN, shallow filled d levels left gaps too narrow, by 1.4 eV in CuCl and 0.5 in ZnO, probably partly because our basis is incomplete. The DFT code calculates the quasiparticle levels. Our own scripts extrapolate them in plane waves and k-points, interpolate the corrections onto the crystal's denser bands, and for heavy atoms may estimate spin–orbit coupling from its effect in r²SCAN.", "caveats": ["One step of GW depends on its start. From PBE it usually leaves gaps too narrow, most with shallow filled d levels, or where it more than doubles PBE's gap."]}, "notes": ["G₀W₀ from PBE, by the DFT code, on the structure that r²SCAN+rVV10 relaxed in the DFT code, with the screening's full dependence on frequency and without spin–orbit coupling or phonons."], "structure": {"cell": {"a": 5.367}, "sites": [["Cs", "1a", 0, 0, 0], ["Ca", "1b", 0.5, 0.5, 0.5], ["Cl", "3c", 0, 0.5, 0.5]], "relaxed_in": "r²SCAN+rVV10", "starting_structure": "the ideal cubic perovskite, at the Materials Project's calculated volume"}, "values": {"band_gap_by_G₀W₀_from_PBE_in_eV": 8.18, "least_direct_gap_by_G₀W₀_from_PBE_in_eV": 8.38, "excess_of_the_least_direct_gap_over_the_band_gap_by_G₀W₀_from_PBE_in_eV": 0.2}, "notes_on_the_results": {"notes": ["Band gap by G₀W₀: 8.18 eV, indirect, from R to Γ. The least direct gap is 8.38 eV, at Γ.", "In PBE, G₀W₀'s two edge states lie 5.55 eV apart. With bare exact exchange in place of PBE's exchange and correlation they would lie 13.8 eV apart, so screening takes back 5.6 eV. The quasiparticles' weights Z are 0.79 at the top and 0.86 at the bottom.", "Convergence: 32 k-points, with the screening and the empty bands cut off at 100 eV, give an unconverged 7.82 eV. Extrapolating the mesh, from 16 and 32 points, changes that by 0.00 eV. Extrapolating the basis, by runs with harder PAW files and cutoffs of up to 400 eV on a coarser mesh, and by a remainder that is fitted to higher cutoffs in small cells, changes it by +0.36 eV. The numerical error is about ±0.06 eV, mostly from the basis.", "Spin–orbit coupling narrows r²SCAN's gap by 0.03 eV."], "on_the_method": {"caveats": ["The numerical error is about ±0.06 eV, mostly from the basis."], "uncertainty_of_the_calculation": {"band gap": "0.06 eV"}}}, "run_times": {"this_calculation": ["G₀W₀@PBE quasiparticle energies with their ground state, 5 runs (5 atoms): from 12 s (2 k-points, 371 bands, 100 eV screening cutoff) to 3.1 min (2 k-points, 1,491 bands, 260 eV screening cutoff) on 4 vCPUs, summing to 6.2 min.", "G₀W₀@PBE quasiparticle energies with their ground state (5 atoms, 2 k-points, 2,828 bands, 400 eV screening cutoff): 5.6 min on 16 vCPUs (Intel Xeon).", "r²SCAN+rVV10 single point with band energies (5 atoms, 54 k-points, bands at 3 k-points): 7 s on 4 vCPUs (AMD EPYC).", "r²SCAN single point, 2 runs (5 atoms): 4 s (256 k-points) and 7 s (54 k-points) on 4 vCPUs.", "r²SCAN single point with band energies, 2 runs (5 atoms, 54 k-points): 6 s (bands at 36 k-points) and 7 s (bands at 10 k-points) on 4 vCPUs (AMD EPYC).", "r²SCAN+SOC single point with band energies (5 atoms, 54 k-points, with a search for the band edges over many further k-points): 4 s on 16 vCPUs (AMD EPYC).", "Together these used 2.0 vCPU-hours."]}}